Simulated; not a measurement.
{"material": "Hf3Ni7", "space_group": "P-1 (2)", "method": "Plane-wave PAW DFT in our DFT code, on a perfect, fully ordered crystal, which may really be disordered, or stable only at another pressure or temperature. The main method, r²SCAN, relaxed it at 0 K within its space group, and searched its primitive cell for a lower electronic or magnetic state. Its Fermi surface is in r²SCAN, PBEsol, LAK (the meta-GGA of Lebeda, Aschebrock and Kümmel), HSE06 and r²SCAN with spin–orbit coupling, all from that structure and any moments, with no further search. Spin–orbit coupling is left out unless it's named. The interpolated bands were cut into sheets at a row of energies, for a thermal mean at 295 K, and Chambers's formula was summed over the electrons' semiclassical orbits on them, without magnetic breakdown. Except in any section on phonons, the scattering isn't calculated. Every state is assumed to have either the same mean free path λ or the same relaxation time, whose size then cancels from the weak-field Hall coefficient. In r²SCAN, PBEsol, LAK, HSE06 and r²SCAN with spin–orbit coupling the sheets are the program's coarser ones, since the run with the usual ones failed. The Hall tensors for assumed scattering in r²SCAN, PBEsol, LAK and HSE06, at 295 K, and any bands' parts of them, come instead from further runs, in which our own code summed the weak-field limit of Chambers's formula over the sheets' triangles, with no orbits. Those sheets were cut at the usual accuracy.", "definitions": "The Hall tensor R is that of E = (R B) × J, and is negative for electrons. Its mean is a third of its trace. The Hall density is 1/|eR|, from that mean, and counts the carriers only for a single round pocket. ρλ is the resistivity times an equal path, and its mean is that of the mean conductivity. The Hall mobility is the size of the mean R over the mean resistivity, so in an anisotropic metal it mixes directions. It's left out where the anisotropy is extreme, or puts it above the mobility for every choice of axes. The ballistic conductance is per area of the named plane. x lies along a, y in the plane of a and b, and z at right angles to both.", "tests": "Our tests, as shares of a Hall tensor's largest component (or of 0.5e-10 m³/C, if that is more), for assumed scattering: in the main method, finer meshes and sheets moved about 4,000 metals' tensors at 0 K by a median 0.3%, about one in 100 by over 10%, and the worst by 56%. Our own sum over the triangles stands in for the orbits where the usual sheets failed, where ρλ differs over tenfold between directions, or where the tensors at 0 and 295 K lie very far apart. In PBEsol, VASP with BoltzTraP2 repeated 131 cells of up to 8 atoms within a median 2.5% for equal paths and 5% for equal times, though a tenth were over about 20% off, and the worst 73%. The finer settings moved the mean transverse magnetoresistance at 100 T nm by a median 0.3% of itself and up to 20%, where it's over 0.001%. HSE06's k-mesh is twice as coarse as the others', and neither it nor the phonons' meshes were tested.", "lab_check": "Our Hall coefficients missed their lab check, which was fixed beforehand for equal paths. In 15 nonmagnetic compounds at room temperature, two of them silicides and none an aluminide, the main method's differed from the measured ones by a median 59%, with one sign wrong, and 5 of 14 elements' signs were wrong too. For equal times the compounds' differed by 57%, with no sign wrong. With the phonons' own scattering they differed by 39%, with no sign wrong, in the 14 that gave a value. Most of the measurements are of films or were read off figures, and three doubtful ones were left out. Other studies of three of our worst misses, which we looked for only afterwards, differ from those used by up to tenfold and lie nearer to ours, so these figures may overstate our errors up to twofold.", "series": ["The Hf–Ni system: Hall coefficients"], "doubts": ["Some of these results are doubtful; see the notes after them."], "with_the_phonons'_scattering": "Its phonons weren't calculated, so its stability is unchecked too.", "Hall_coefficient_at_295_K_for_assumed_scattering_1e-10_m3_C": {"r²SCAN": {"equal_mean_free_paths": {"xx": 1.54, "xy": 0.713, "xz": 1.11, "yx": 0.978, "yy": 0.76, "yz": 0.053, "zx": 1.02, "zy": -0.031, "zz": 1.49, "mean": 1.26}, "equal_relaxation_times": {"xx": 2.7, "xy": 1.55, "xz": 0.611, "yx": 1.76, "yy": 4.37, "yz": -0.905, "zx": 0.685, "zy": -0.799, "zz": 4.5, "mean": 3.85}}, "PBEsol": {"equal_mean_free_paths": {"xx": 1.01, "xy": 0.847, "xz": 0.566, "yx": 1.12, "yy": 1.16, "yz": -0.085, "zx": 0.519, "zy": -0.147, "zz": 1.21, "mean": 1.13}, "equal_relaxation_times": {"xx": 2.27, "xy": 1.57, "xz": 0.201, "yx": 1.74, "yy": 4.77, "yz": -1.05, "zx": 0.333, "zy": -0.915, "zz": 4.17, "mean": 3.73}}, "LAK": {"equal_mean_free_paths": {"xx": 2.63, "xy": 0.346, "xz": 1.93, "yx": 0.565, "yy": 0.509, "yz": 0.669, "zx": 1.8, "zy": 0.422, "zz": 1.96, "mean": 1.7}, "equal_relaxation_times": {"xx": 3.72, "xy": 1.34, "xz": 1.37, "yx": 1.62, "yy": 3.54, "yz": -0.446, "zx": 1.33, "zy": -0.45, "zz": 4.83, "mean": 4.03}}, "HSE06": {"equal_mean_free_paths": {"xx": 2.62, "xy": 0.671, "xz": 1.17, "yx": 1.04, "yy": -0.968, "yz": -0.738, "zx": 0.966, "zy": -0.423, "zz": 1.64, "mean": 1.1}, "equal_relaxation_times": {"xx": 4.44, "xy": 2.07, "xz": 0.689, "yx": 2.53, "yy": 4.25, "yz": -2.12, "zx": 0.652, "zy": -1.61, "zz": 5.11, "mean": 4.6}}, "r²SCAN with spin–orbit coupling": {"equal_mean_free_paths": {"xx": 2.08, "xy": 0.561, "xz": 1.39, "yx": 0.741, "yy": 1.65, "yz": -0.168, "zx": 1.29, "zy": -0.228, "zz": 1.31, "mean": 1.68}, "equal_relaxation_times": {"xx": 2.74, "xy": 1.78, "xz": 1.23, "yx": 1.93, "yy": 5.72, "yz": -1.36, "zx": 1.34, "zy": -1.2, "zz": 4.89, "mean": 4.45}}}, "its_mean_for_equal_paths": {"sign": "All 5 methods with a value have it positive, though they share that assumption.", "range_across_methods_1e-10_m3_C": 0.6, "as_percent_of_their_mean_size": 44.0}, "from_that_mean": {"r²SCAN": {"sign": "as of holes", "Hall_density_1e22_per_cm3": 4.94, "Hall_density_per_atom": 0.657, "Hall_mobility_for_each_nm_of_path_cm2_V_s": 0.588}, "PBEsol": {"sign": "as of holes", "Hall_density_1e22_per_cm3": 5.54, "Hall_density_per_atom": 0.736, "Hall_mobility_for_each_nm_of_path_cm2_V_s": 0.534}, "LAK": {"sign": "as of holes", "Hall_density_1e22_per_cm3": 3.67, "Hall_density_per_atom": 0.489, "Hall_mobility_for_each_nm_of_path_cm2_V_s": 0.77}, "HSE06": {"sign": "as of holes", "Hall_density_1e22_per_cm3": 5.68, "Hall_density_per_atom": 0.755, "Hall_mobility_for_each_nm_of_path_cm2_V_s": 0.492}, "r²SCAN with spin–orbit coupling": {"sign": "as of holes", "Hall_density_1e22_per_cm3": 3.72, "Hall_density_per_atom": 0.494, "Hall_mobility_for_each_nm_of_path_cm2_V_s": 0.708}}, "by_band_in_r²SCAN_for_equal_paths": {"about": "The bands near the Fermi level, upwards in energy, but for those with next to no part. Two that a screw axis sticks together on a face of the zone count as one.", "bands": [{"percent_of_the_conductivity": 10.5, "part_of_the_mean_Hall_coefficient_1e-10_m3_C": 2.67}, {"percent_of_the_conductivity": 43.2, "part_of_the_mean_Hall_coefficient_1e-10_m3_C": 3.69}, {"percent_of_the_conductivity": 42.2, "part_of_the_mean_Hall_coefficient_1e-10_m3_C": -3.67}, {"percent_of_the_conductivity": 4.1, "part_of_the_mean_Hall_coefficient_1e-10_m3_C": -1.44}]}, "magnetoresistance": {"about": "The rise of the resistivity in a field, in % and to no finer than 0.001, for equal paths. It depends only on the field times the path. A mean is over fields and currents along x, y and z. These values have no lab check.", "transverse_mean": {"r²SCAN": {"100 T nm": 3.4, "1000 T nm": 77.0}, "PBEsol": {"100 T nm": 3.6, "1000 T nm": 79.0}, "LAK": {"100 T nm": 3.2, "1000 T nm": 72.0}, "HSE06": {"100 T nm": 3.2, "1000 T nm": 73.0}, "r²SCAN with spin–orbit coupling": {"100 T nm": 2.7, "1000 T nm": 71.0}}, "longitudinal_mean": {"r²SCAN": {"100 T nm": 2.0, "1000 T nm": 37.0}, "PBEsol": {"100 T nm": 2.1, "1000 T nm": 38.0}, "LAK": {"100 T nm": 1.9, "1000 T nm": 36.0}, "HSE06": {"100 T nm": 1.8, "1000 T nm": 35.0}, "r²SCAN with spin–orbit coupling": {"100 T nm": 1.5, "1000 T nm": 33.0}}, "in_r²SCAN_at_100_T_nm": {"field along x": {"current along x": 2.3, "current along y": 3.1, "current along z": 4.0}, "field along y": {"current along x": 3.5, "current along y": 1.5, "current along z": 3.2}, "field along z": {"current along x": 3.9, "current along y": 3.0, "current along z": 2.3}}}, "Fermi_surface": {"r²SCAN": {"rho_lambda_1e-16_ohm_m2": {"xx": 24.4, "xy": -1.27, "xz": 1.83, "yx": -1.27, "yy": 17.5, "yz": 1.37, "zx": 1.83, "zy": 1.37, "zz": 24.9, "mean": 21.5}, "mean_speed_1e5_m_s": 2.23, "ballistic_conductance_1e15_S_m2": {"(001)": 0.319, "(100)": 0.325, "(010)": 0.378, "(110)": 0.366, "(101)": 0.314, "(011)": 0.338, "(111)": 0.339}}, "PBEsol": {"rho_lambda_1e-16_ohm_m2": {"xx": 23.8, "xy": -1.03, "xz": 1.91, "yx": -1.03, "yy": 17.2, "yz": 1.14, "zx": 1.91, "zy": 1.14, "zz": 24.5, "mean": 21.1}, "mean_speed_1e5_m_s": 2.13, "ballistic_conductance_1e15_S_m2": {"(001)": 0.324, "(100)": 0.33, "(010)": 0.385, "(110)": 0.371, "(101)": 0.319, "(011)": 0.345, "(111)": 0.344}}, "LAK": {"rho_lambda_1e-16_ohm_m2": {"xx": 25.3, "xy": -1.82, "xz": 1.74, "yx": -1.82, "yy": 18.2, "yz": 1.74, "zx": 1.74, "zy": 1.74, "zz": 25.2, "mean": 22.1}, "mean_speed_1e5_m_s": 2.22, "ballistic_conductance_1e15_S_m2": {"(001)": 0.313, "(100)": 0.319, "(010)": 0.365, "(110)": 0.358, "(101)": 0.308, "(011)": 0.325, "(111)": 0.331}}, "HSE06": {"rho_lambda_1e-16_ohm_m2": {"xx": 25.1, "xy": -1.22, "xz": 2.34, "yx": -1.22, "yy": 17.9, "yz": 1.83, "zx": 2.34, "zy": 1.83, "zz": 27.2, "mean": 22.4}, "mean_speed_1e5_m_s": 3.12, "ballistic_conductance_1e15_S_m2": {"(001)": 0.3, "(100)": 0.31, "(010)": 0.365, "(110)": 0.35, "(101)": 0.293, "(011)": 0.319, "(111)": 0.318}}, "r²SCAN with spin–orbit coupling": {"rho_lambda_1e-16_ohm_m2": {"xx": 27.2, "xy": -1.2, "xz": 1.95, "yx": -1.2, "yy": 19.0, "yz": 1.2, "zx": 1.95, "zy": 1.2, "zz": 27.6, "mean": 23.7}, "mean_speed_1e5_m_s": 2.02, "ballistic_conductance_1e15_S_m2": {"(001)": 0.287, "(100)": 0.294, "(010)": 0.346, "(110)": 0.333, "(101)": 0.285, "(011)": 0.31, "(111)": 0.31}}}, "at_0_K": {"Hall_coefficient_1e-10_m3_C": {"r²SCAN": {"equal_mean_free_paths": {"xx": 1.51, "xy": 0.406, "xz": 1.54, "yx": 0.437, "yy": -0.101, "yz": -1.63, "zx": 1.58, "zy": -1.02, "zz": 2.43, "mean": 1.28}, "equal_relaxation_times": {"xx": 2.51, "xy": 1.01, "xz": 1.03, "yx": 0.992, "yy": 4.3, "yz": -1.96, "zx": 1.2, "zy": -1.45, "zz": 5.16, "mean": 3.99}}}, "largest_change_of_a_component_with_finer_meshes_and_sheets_in_r²SCAN": {"equal_mean_free_paths": {"1e-10_m3_C": 0.013, "percent_of_the_largest_component": 0.5}, "equal_relaxation_times": {"1e-10_m3_C": 0.011, "percent_of_the_largest_component": 0.2}}}, "copper_calculated_likewise": {"Hall_coefficient_at_295_K_1e-10_m3_C": {"with_the_phonons'_scattering": {"r²SCAN": -0.399, "PBEsol": -0.389, "RPBE": -0.477}, "equal_mean_free_paths": {"r²SCAN": -0.357, "PBEsol": -0.358, "LAK": -0.35, "HSE06": -0.375}, "equal_relaxation_times": {"r²SCAN": -0.452, "PBEsol": -0.453, "LAK": -0.444, "HSE06": -0.472}}, "transverse_magnetoresistance_at_100_T_nm_percent": {"r²SCAN": 0.027, "PBEsol": 0.027, "LAK": 0.027, "HSE06": 0.028}}, "structure_in_r²SCAN": {"conventional_cell": {"lengths_A": [6.4542, 6.5291, 7.5491], "angles_deg": [102.68, 104.52, 112.61]}, "primitive_vectors_A": [[6.4542, 0.0, 0.0], [-2.51, 6.0273, 0.0], [-1.8922, -2.5834, 6.8363]], "fractional_sites": [["Hf", 0.9998, 0.2271, 0.3692], ["Hf", 0.0002, 0.7729, 0.6308], ["Hf", 0.3405, 0.4728, 0.1232], ["Hf", 0.6595, 0.5272, 0.8768], ["Hf", 0.4021, 0.0457, 0.2796], ["Hf", 0.5979, 0.9543, 0.7204], ["Ni", 0.0, 0.0, 0.0], ["Ni", 0.5, 0.5, 0.5], ["Ni", 0.0538, 0.1993, 0.7649], ["Ni", 0.9462, 0.8007, 0.2351], ["Ni", 0.1188, 0.6778, 0.9578], ["Ni", 0.8812, 0.3222, 0.0422], ["Ni", 0.2207, 0.6718, 0.3911], ["Ni", 0.7793, 0.3282, 0.6089], ["Ni", 0.2707, 0.562, 0.7161], ["Ni", 0.7293, 0.438, 0.2839], ["Ni", 0.3208, 0.1452, 0.5964], ["Ni", 0.6792, 0.8548, 0.4036], ["Ni", 0.3922, 0.1147, 0.9405], ["Ni", 0.6078, 0.8853, 0.0595]]}, "notes_on_the_results": {"doubts": ["In HSE06 the program warned of a possible lower state, with a gap or unpaired spins, though true metals can get that warning too. None was searched for.", "In r²SCAN its bands' parts of the mean Hall coefficient for equal paths nearly cancel, so unequal scattering could change even its sign.", "In r²SCAN with spin–orbit coupling the run for a better Hall tensor at 295 K gave no value, so it's that of the program's orbits, and may be 10% off or much more."]}, "run_times": ["relaxation of the crystal in our DFT code, with no result as it ran out of memory: 2,190 s on 32 vCPUs (Intel Xeon).", "relaxation of the crystal in our DFT code, with no result as it ran out of memory: 6,267 s on 60 vCPUs (Intel Xeon).", "r²SCAN relaxation of the crystal, with a search for lower electronic states, in our DFT code (20 atoms): 1,055 s on 32 vCPUs (Intel Xeon).", "r²SCAN Fermi sheets at 295 K, with their orbits in a magnetic field, in our DFT code, in which at least one calculation stopped for want of memory: 423 s on 16 vCPUs (AMD EPYC).", "r²SCAN Fermi sheets at 295 K, with their orbits in a magnetic field, in our DFT code (20 atoms): 818 s on 16 vCPUs (Intel Xeon).", "r²SCAN Fermi sheets at 0 K, with their orbits in a magnetic field, in our DFT code (20 atoms): 203 s on 16 vCPUs (AMD EPYC).", "PBEsol Fermi sheets at 295 K, with their orbits in a magnetic field, in our DFT code, in which at least one calculation stopped for want of memory: 447 s on 16 vCPUs (AMD EPYC).", "PBEsol Fermi sheets at 295 K, with their orbits in a magnetic field, in our DFT code (20 atoms): 402 s on 16 vCPUs (AMD EPYC).", "LAK Fermi sheets at 295 K, with their orbits in a magnetic field, in our DFT code, in which at least one calculation stopped for want of memory: 508 s on 16 vCPUs (AMD EPYC).", "LAK Fermi sheets at 295 K, with their orbits in a magnetic field, in our DFT code (20 atoms): 704 s on 16 vCPUs (Intel Xeon).", "HSE06 Fermi sheets at 295 K, with their orbits in a magnetic field, in our DFT code, in which at least one calculation stopped for want of memory: 4,169 s on 16 vCPUs (Intel Xeon).", "HSE06 Fermi sheets at 295 K, with their orbits in a magnetic field, in our DFT code (20 atoms): 950 s on 16 vCPUs (Intel Xeon).", "r²SCAN with spin–orbit coupling Fermi sheets at 295 K, with their orbits in a magnetic field, in our DFT code, in which at least one calculation stopped for want of memory, 2 runs: 88 to 94 s each on 16 vCPUs (AMD EPYC).", "r²SCAN with spin–orbit coupling Fermi sheets at 295 K, with their orbits in a magnetic field, in our DFT code, in which at least one calculation stopped for want of memory: 723 s on 32 vCPUs (Intel Xeon).", "r²SCAN with spin–orbit coupling Fermi sheets at 295 K, with their orbits in a magnetic field, in our DFT code (20 atoms): 804 s on 32 vCPUs (Intel Xeon).", "r²SCAN Fermi sheets at 0 K, with their orbits in a magnetic field, in our DFT code, in which at least one calculation stopped for want of memory: 1,280 s on 16 vCPUs (Intel Xeon).", "r²SCAN Fermi sheets at 0 K, with their orbits in a magnetic field, in our DFT code (20 atoms): 292 s on 32 vCPUs (AMD EPYC).", "r²SCAN Fermi sheets at 295 K, for the sum over their triangles, in our DFT code, in which at least one calculation stopped for want of memory (20 atoms): 590 s on 16 vCPUs (Intel Xeon).", "r²SCAN Fermi sheets at 295 K, for the sum over their triangles, in our DFT code (20 atoms): 1,364 s on 32 vCPUs (Intel Xeon).", "PBEsol Fermi sheets at 295 K, for the sum over their triangles, in our DFT code (20 atoms): 4,122 s on 16 vCPUs (Intel Xeon).", "LAK Fermi sheets at 295 K, for the sum over their triangles, in our DFT code, in which at least one calculation stopped for want of memory: 329 s on 16 vCPUs (AMD EPYC).", "LAK Fermi sheets at 295 K, for the sum over their triangles, in our DFT code (20 atoms): 756 s on 32 vCPUs (AMD EPYC).", "HSE06 Fermi sheets at 295 K, for the sum over their triangles, in our DFT code (20 atoms): 4,467 s on 16 vCPUs (AMD EPYC).", "r²SCAN with spin–orbit coupling Fermi sheets at 295 K, for the sum over their triangles, in our DFT code, in which at least one calculation stopped for want of memory: 142 s on 16 vCPUs (Intel Xeon).", "r²SCAN with spin–orbit coupling Fermi sheets at 295 K, for the sum over their triangles, in our DFT code, in which at least one calculation stopped for want of memory, 2 runs (20 atoms): 321 to 1,285 s each on 32 vCPUs (AMD EPYC)."]}